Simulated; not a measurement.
{"film": "amorphous In–Zn oxide (In:Zn = 1:2)", "defect": "an oxygen vacancy", "series": "Oxygen vacancies in amorphous In–Zn oxide (In:Zn = 1:2), from site to site", "method": "Plane-wave PAW DFT in our DFT code, at the one k-point (¼, ¼, ¼) and at the film's own fixed lattice. r²SCAN found the structures, with the middle of a smooth cutoff at 330 eV in the searches and then at 540 eV. HSE06, DD-PBE0 and HISS are single points at those structures, at 510 eV. DD-PBE0 has 1/ε∞ = 0.249 of exact exchange, by the film's calculated ε∞, and HISS is a double range-separated hybrid. An even number of electrons was relaxed without spin, and then tested for a lower magnetic state in r²SCAN, but in the hybrids only at saddles with a narrow gap. \"HSE06, relaxed\" is no single point, but has each structure converged again in HSE06. At each charge DFT relaxed starting structures about the site, and for a full shell that stayed there a learned potential proposed more. The lowest form at the site was taken, which needn't be the lowest in the cell. Where hops were searched, it then settled, step by step, into any lower minimum that it reaches with its electrons kept, either over less than 0.2 eV or, if that minimum is no hop away, by a way no higher than its lowest hop. Values are for the settled form unless they say otherwise. A vacancy lies at that O site of the perfect film which is left over when all O are matched to those by the least movement, so it can move while trapped electrons stay on some of the same metals. An ionised one often settles at another site, and its main level then includes that move. Annealing, which wasn't done, would let an ionised one find lower sites and the glass close up further about it, and so raise its levels. A formation energy has the Fermi level at the conduction edge, counts O from ½O₂ and H from ½H₂ at rest, and has Kumagai and Oba's correction for a charge's images. A level (q/q′) is the Fermi level at which those charges tie. Levels are counted from the same method's conduction edge in the perfect cell, with its atoms at rest, so a negative one is in the gap and a positive one in the band. That edge is at Γ, from a 2×2×2 mesh. Electrons that spread over more than a quarter of the atoms are the band's, and give no value. Atoms' shares and charges, lengths and harmonic wavenumbers are r²SCAN's. A free energy adds the ideal gas and three modes for each atom that comes or goes, and no other change in the film's vibrations or edges. To see whether the glass itself had relaxed, each full shell's form was undone, with any missing O put back in the best of up to 25 holes. A form one hop away wasn't, and may include such a gain. It's the end of one of the lowest few hops, and others may end lower. In, Ga and Zn count as bonded to O within 2.65, 2.35 and 2.5 Å, and to H within 2.45, 2.2 and 2.25. A bond to O is broken or made if it passes that by 0.15 Å on both sides. Coordinates are in Å from the O, the vacant site, the H or the middle of two H.", "film's_making": "The film is modelled by 7 cubic, periodic and stoichiometric cells of 156 atoms, with no surface and no hydrogen of their own. A learned potential cooled each from a melt, at 10 K/ps from 1,900 to 700 K, at no pressure. 1 more of this film's cells was dropped for beginning to crystallise. r²SCAN relaxed the cells to zero pressure, though a cube keeps a shear stress of about 1 GPa, and aged them: it put a vacancy (neutral, and +2) or a proton at each O, or a hydride beside each metal atom, relaxed, undid that and relaxed again, and kept any form that was over 0.04 eV lower with no O–O or metal–metal bond. A wider search can still find lower ones. A sputtered or ALD film isn't made so, and its structure may differ.", "known_errors": "At 34 sites r²SCAN's search was repeated with twice the effort and another seed. Of their 60 forms, 49 kept their energy within 0.05 eV. Seven came out lower, by up to 0.4 eV (about 30% of r²SCAN's gap), and four higher, by up to 0.75. Forms in five compositions were relaxed again in cells eight times as large, in r²SCAN at the lower cutoff and with no new search. Some bare vacancies then gave their electrons to the band, and fell by 0.4 to 1.5 eV (30% of r²SCAN's gap or more), so the small cell can hold forms that a film wouldn't. They were all three neutral ones whose filled level lay within 0.3 eV of the conduction edge, three of 13 from there to 0.7, and seven of nine at +1 within 0.6, but none of 13 deeper forms. With electrons kept at the defect, 39 levels moved by 0.05 eV (root mean square; 4% of that gap), and 81 formation energies by 0.06, but 20 others, in which more than five atoms move over 0.5 Å, by 0.18 (15%). At the same structures, 16 r²SCAN levels differed in VASP by 0.04 eV, and 40 formation energies by 0.07 (root mean squares; 3 and 5% of the gap). From each method's conduction edge, 29 levels lay on average 0.57 eV higher in r²SCAN than in the RPA with G₀W₀'s edge, and 0.40 higher in HSE06 (19 and 14% of G₀W₀'s gap). DD-PBE0's and HISS's differed from the RPA's by 2 and 5% of it (root mean squares), though their gaps are 17% wider. Where the ionised vacancy barely stays at its site, how far it settles depends on the search. ", "lab_check": "We found no measured thermodynamic level or formation energy of this defect in an amorphous film, so those and their trends with composition are unchecked. In crystalline ZnO, each method makes the vacancy deep, with no stable +1 charge, as is observed. Its filled level's depth there was 32% (1.0 eV) less than its absorption peak's energy in HSE06, which misses our bar of 0.8 eV, and 9 to 11% less in DD-PBE0 and HISS. With no bar set, 53 neutral vacancies' filled levels in amorphous InGaZnO₄ were compared with the mean optical depths of states in two sorts of transistor, which were put down to vacancies only by comparison with DFT. On average HSE06's were 17 and 31% too shallow, DD-PBE0's 36 and 13% too deep, and HISS's within 15%. HSE06's gap of amorphous InGaZnO₄ is 21% under measured ones, and DD-PBE0's and HISS's are 8 to 9% over.", "cell": {"atoms": "In24 Zn48 O84", "side_Å": 12.53, "film's_density_g/cm³": 6.17}, "site": "cell 2, site 138 (InZn3), an O that was chosen at random, apart from its cell's others, but its defect then led to a lower form of the cell, in which it needn't be a typical one", "that_O_in_the_perfect_film": {"its_metals_(and_how_many_O_each_has)": "Zn at 2.00 Å (4 O), Zn at 2.00 Å (4 O), In at 2.08 Å (5 O), Zn at 2.19 Å (4 O)", "Bader_charge_e": -1.28, "electron's_potential_energy_over_the_mean_at_O_eV": -0.02, "atoms_within_3.5_Å_xyz": "O 0.00 0.00 0.00; Zn 0.29 1.77 -0.90; Zn 1.44 -0.21 1.37; In -0.63 -1.42 -1.39; Zn -1.24 1.18 1.37; O 0.31 1.01 2.55; O -1.11 2.72 0.16; O 2.11 2.16 -0.28; O -2.66 -1.27 -0.84; O -1.30 -1.81 2.30; O 1.89 -2.23 1.34; O -0.04 1.74 -2.76; O -0.39 -3.25 -0.40; Zn 0.05 -3.02 1.47; O 1.34 -2.02 -2.33; Zn -2.92 -1.26 1.14"}, "cell's_gap_eV": {"r²SCAN": 0.75, "HSE06": 1.86, "DD-PBE0": 2.53, "HISS": 2.73, "HSE06, relaxed": 1.92}, "calculated_static_permittivity_in_the_correction": 14.1, "charges": [{"charge": "+2", "starting_structures": "26, of which 1 went to another place or bonding", "film's_change": {"furthest_move": "O by 1.75 Å", "move_over_0.5_Å": "2 O, 1 Zn and 1 In", "bonds_broken": "2 In–O", "bonds_made": "1 In–O and 2 Zn–O"}, "atoms_within_3.5_Å_xyz": "In -0.71 -1.32 -1.71; O -0.56 0.71 -2.12; Zn 0.13 2.18 -1.02; Zn 1.60 -0.29 1.96; Zn -1.41 1.47 1.70; O 0.23 0.98 2.56; O 1.97 2.15 -0.32; O -2.60 -1.19 -0.79; O -1.20 2.76 0.33; O -0.42 -3.07 -0.52; O 1.86 -2.18 1.31; O -1.30 -1.74 2.28; Zn 0.00 -2.98 1.39; Zn -2.91 -1.17 1.18; O 1.33 -2.05 -2.44", "formation_energy_eV": {"r²SCAN": 2.09, "HSE06": 2.27, "DD-PBE0": 2.88, "HISS": 3.25, "HSE06, relaxed": 2.33}, "of_which_the_images'_correction_in_r²SCAN_eV": 0.36, "a_lower_form_one_hop_away": {"hop": "the vacancy moves", "barrier_in_r²SCAN_eV": 0.58, "formation_energy_eV": {"r²SCAN": 1.91, "HSE06": 2.14, "DD-PBE0": 2.74, "HISS": 3.15, "HSE06, relaxed": 2.19}}}, {"charge": "+1", "starting_structures": "3, of which 2 gave electrons to the conduction band", "trapped_electrons": {"of_the_highest_filled_level": "In with 4 O has 31% (and gains 0.53 e), Zn with 3 O has 8% (and gains 0.11 e)", "closest_of_those_metals": "In–Zn at 3.73 Å, against 3.35 in the perfect film"}, "film's_change": {"furthest_move": "O by 1.51 Å", "move_over_0.5_Å": "2 O and 1 Zn", "bonds_broken": "1 In–O and 1 Zn–O", "bonds_made": "2 In–O and 2 Zn–O"}, "trapped_electrons'_Kohn–Sham_level_eV": {"r²SCAN": -0.49, "HSE06": -1.05, "DD-PBE0": -1.7, "HISS": -1.62}, "formation_energy_eV": {"r²SCAN": 3.46, "HSE06": 3.61, "DD-PBE0": 3.92, "HISS": 4.37}, "of_which_the_images'_correction_in_r²SCAN_eV": 0.14}, {"charge": "0", "starting_structures": "31, of which 10 gave electrons to the conduction band", "trapped_electrons": {"of_the_highest_filled_level": "In with 4 O has 21% (and gains 0.78 e), Zn with 3 O has 15% (and gains 0.34 e)", "closest_of_those_metals": "In–Zn at 2.93 Å, against 3.35 in the perfect film"}, "film's_change": {"furthest_move": "O by 1.48 Å", "move_over_0.5_Å": "2 O and 1 Zn", "bonds_broken": "1 In–O and 1 Zn–O", "bonds_made": "2 In–O and 2 Zn–O"}, "atoms_within_3.5_Å_xyz": "In -0.55 -1.08 -1.52; Zn 0.04 1.74 -1.06; Zn 1.59 -0.38 1.94; Zn -1.38 1.36 1.68; O 0.24 0.88 2.58; O 1.92 2.06 -0.36; O -1.20 2.63 0.29; O -2.62 -1.15 -0.85; O -0.40 -3.03 -0.51; O -1.28 -1.77 2.26; O 1.91 -2.25 1.35; Zn -2.89 -1.18 1.11; Zn 0.03 -3.02 1.38", "trapped_electrons'_Kohn–Sham_level_eV": {"r²SCAN": -0.5, "HSE06": -1.12, "DD-PBE0": -1.77, "HISS": -1.64}, "formation_energy_eV": {"r²SCAN": 3.31, "HSE06": 3.21, "DD-PBE0": 3.22, "HISS": 3.71}}], "level_(+2/0)_from_the_conduction_edge_eV": {"r²SCAN": 0.61, "HSE06": 0.47, "DD-PBE0": 0.17, "HISS": 0.23}, "that_level_with_the_lower_forms_one_hop_away_eV": {"r²SCAN": 0.7, "HSE06": 0.54, "DD-PBE0": 0.24, "HISS": 0.28}, "stable_charge_at_the_conduction_edge,_before_any_hop": {"r²SCAN": "+2", "HSE06": "+2", "DD-PBE0": "+2", "HISS": "+2"}, "those_methods_agree_on_it": true, "levels_with_every_charge_at_the_chosen_site_eV": {"(+2/+1)": {"r²SCAN": 1.36, "HSE06": 1.34, "DD-PBE0": 1.04, "HISS": 1.12}, "(+1/0)": {"r²SCAN": -0.15, "HSE06": -0.4, "DD-PBE0": -0.7, "HISS": -0.66}}, "correlation_energy_U_there,_the_second_electron's_level_less_the_first's_eV": {"r²SCAN": -1.51, "HSE06": -1.74, "DD-PBE0": -1.74, "HISS": -1.78}, "notes": ["Adding this defect and undoing it lowered the cell by 0.43 eV in r²SCAN, so the search began again from the lower cell, in which the chosen O may have moved, and all values are counted from that.", "At charge +1, in r²SCAN, the highest filled level lies over the conduction edge or within 0.6 eV of it, so in a larger cell the band may take its electrons.", "At charge +1, relaxing in HSE06 led to another structure, with a move of 0.7 Å, so that has no value.", "At charge 0, relaxing in HSE06 led to another structure, with a move of 0.7 Å, so that has no value.", "At charge 0, the film doesn't go back once the defect is undone, but in r²SCAN stays 0.15 eV over where it began."], "note_on_the_runs": "A run of rough relaxations has up to four, with the time of all and the steps of the longest.", "run_times": ["rough r²SCAN relaxations of a search, in our DFT code, 61 runs (155 to 156 atoms): 59 to 1,774 s each on 4 vCPUs (AMD EPYC, AMD EPYC 9755, Intel Xeon).", "relaxations with a learned potential, and not DFT, 4 runs (155 atoms): 3 to 7 s each on one shared H100.", "r²SCAN relaxation and single point, in our DFT code, 2 runs (156 atoms): 129 to 142 s each on 8 vCPUs (AMD EPYC).", "r²SCAN relaxation and single point, in our DFT code, 4 runs (155 to 156 atoms): 11 to 18 s each on one H100.", "single points in HSE06, DD-PBE0, HISS, with the search for lower states, in our DFT code, 4 runs (155 to 156 atoms): 35 to 119 s each on one H100.", "HSE06 relaxation and single point, in our DFT code, 4 runs (155 to 156 atoms): 19 to 53 s each on one H100.", "rough r²SCAN relaxations of a search, in our DFT code, 3 runs (155 atoms): 10 to 19 s each on one H100.", "the molecule O₂ in each method, in our DFT code (2 atoms): 65 s on one H200.", "r²SCAN force constants by finite differences, in our DFT code (156 atoms): 263 s on 8 vCPUs (AMD EPYC 9755).", "rough r²SCAN relaxations of a search, in our DFT code (156 atoms): 37 s on 8 vCPUs (AMD EPYC).", "single points in r²SCAN, HSE06, DD-PBE0, HISS, with the search for lower states, in our DFT code (156 atoms): 104 s on one H100.", "single points in HSE06, with the search for lower states, in our DFT code (156 atoms): 33 s on one H100."]}